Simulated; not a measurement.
{"formula": "Cs2ZnO2", "space_group": "P2_1/c", "property": "Bader charges", "method": {"name": "r²SCAN, with Bader's analysis of the density", "program": "our DFT code", "known_error": "In our tests on over 100 crystals, our DFT code's and VASP's mean charges of an element differed by 0.01 e in the median, and by about 0.3 e at most, in perchlorates, where our DFT code's match a calculation with all the electrons."}, "notes": ["Sites are numbered by element in the order of the structure's list, and are given only where an element's atoms differ by 0.05 e or more.", "A Bader charge is not an oxidation state: in a salt it's usually smaller, and in an alloy it also counts how the atoms share the space.", "Our own script averages the atoms' charges, and gives any maximum of the density on a bond between two like atoms of a non-metal or metalloid to those atoms.", "The remaining notes are on the crystal's structure and ground state.", "The gap of an oxide of Zn, Cd, In or tetravalent Sn in r²SCAN is often half the real one."], "values": {"mean_charges_e": {"Cs": 0.8, "Zn": 1.11, "O": -1.35}, "charges_of_unlike_sites_e": {"Zn1": 1.16, "Zn2": 1.06}, "mean_basin_volumes_Å3": {"Cs": 35.1, "Zn": 13.3, "O": 17.7}}, "structure": {"cell": {"a": 9.866, "b": 6.62, "c": 16.411, "beta": 117.3}, "sites": [["Cs", "4e", 0.0716, 0.0761, 0.1207], ["Cs", "4e", 0.1778, 0.5895, 0.2593], ["Cs", "4e", 0.3554, 0.6748, 0.5239], ["Cs", "4e", 0.4255, 0.1391, 0.6617], ["Zn", "4e", 0.0851, 0.0553, 0.4599], ["Zn", "4e", 0.2536, 0.1326, 0.3721], ["O", "4e", 0.1186, 0.588, 0.8614], ["O", "4e", 0.1302, 0.6175, 0.069], ["O", "4e", 0.2287, 0.2235, 0.9677], ["O", "4e", 0.3556, 0.1905, 0.3053]], "relaxed_in": "r²SCAN", "starting_structure": "a calculated one from the Materials Project"}, "ground_state": {"method": "r²SCAN", "program": "our DFT code", "energy_above_hull_meV_per_atom": 0, "magnetic_order": "none"}, "run_times": {"this_property": ["Our DFT code, r²SCAN single point with Bader charges (40 atoms, 50 k-points): 42 s on 16 vCPUs (AMD EPYC)."]}}